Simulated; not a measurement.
{"formula": "ZrPtSi3", "space_group": "P2/m", "property": "electric field gradients and quadrupole couplings", "method": {"name": "r²SCAN", "program": "dft", "known_error": "These runs use's own PAW data, which differ from the ground state's."}, "notes": ["The gradients are for atoms at rest. Vzz is the tensor's principal value of largest size. A coupling is the size of eQVzz/h, for the isotope's tabulated quadrupole moment Q (Stone, IAEA, INDC(NDS)-0833, 2021). A site's number counts its element's sites in the structure's order.", "Spin–orbit coupling is left out, which can move the gradients at and beside Pt. In our tests it moved some heavy elements' by next to nothing, and Bi's in Bi₂Se₃ by over half.", "We haven't compared a gradient at Pt with measurement, so the known error doesn't cover it."], "caution": "Some of these results are doubtful; see the notes after them.", "values": {"sites": {"Zr": {"Vzz_1e21_V_per_m2": 1.94, "asymmetry": 0.67, "isotope": "91Zr", "quadrupole_coupling_size_MHz": 8.26, "highest_NQR_line_MHz": 2.31}, "Pt": {"Vzz_1e21_V_per_m2": -11.0, "asymmetry": 0.85, "Vzz_axis": "at 22° to its shortest bond (to Si)"}, "Si1": {"Vzz_1e21_V_per_m2": 2.44, "asymmetry": 0.6}, "Si2": {"Vzz_1e21_V_per_m2": -2.83, "asymmetry": 0.45}, "Si3": {"Vzz_1e21_V_per_m2": 3.23, "asymmetry": 0.96}}}, "structure": {"cell": {"a": 4.116, "b": 3.845, "c": 10.699, "beta": 100.24}, "sites": [["Zr", "2m", 0.1864, 0, 0.3576], ["Pt", "2n", 0.3584, 0.5, 0.7718], ["Si", "2m", 0.4524, 0, 0.1048], ["Si", "2n", 0.0689, 0.5, 0.1117], ["Si", "2n", 0.2751, 0.5, 0.5525]], "relaxed_in": "r²SCAN", "starting_structure": "a calculated one from the Alexandria database"}, "ground_state": {"method": "r²SCAN", "program": "dft", "energy_above_hull_meV_per_atom": 76, "magnetic_order": "none"}, "notes_on_the_results": {"notes": ["By Löwdin's projections in the DFT code, Pt's d orbitals hold 8.94 electrons, and dxy + dx²−y² − (dxz + dyz)/2 − dz² is +0.03, with z along the axis of Vzz. These counts move charge from anions to cations, so they compare only between sites with like neighbours, and to about 0.03 electron. A positive imbalance makes Vzz more positive, but uneven p orbitals, which aren't counted, often outweigh it.", "The gradient at Pt is what is left of large parts that cancel.", "At Zr, Si1, Si2 and Si3, a coarser mesh of k-points may change the gradient by up to a quarter, or by 0.04 × 10²¹ V/m² where it is small.", "Where the asymmetry is near 1, Vzz's sign and axis say little."]}, "run_times": {"this_property": ["r²SCAN single point with electric field gradients (10 atoms, 2,520 k-points): 55 s on 16 vCPUs (Intel Xeon).", "r²SCAN single point with electric field gradients on a coarser k-mesh as a check (10 atoms, 1,152 k-points): 38 s on 4 vCPUs (Intel Xeon).", "r²SCAN single point (10 atoms, 528 k-points): 11 s on 16 vCPUs (AMD EPYC).", "Together these used 20 vCPU-minutes."]}}